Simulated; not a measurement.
{"formula": "Ca3SnO", "space_group": "Pm-3m", "property": "barrier to an ion's migration", "of": {"ion": "Ca", "charge": 2, "mechanism": "vacancy", "path": "the easiest"}, "method": {"name": "r²SCAN in a supercell, on paths from nudged elastic bands in the learned potential PET-MAD", "program": "The DFT code, with UPET 0.3.1 and ASE 3.30 for the paths", "known_error": "For doubly charged ions in crystals without moments we have compared only four barriers with measurements, which plain r²SCAN missed by 0.1 to 0.3 eV, three of them too low."}, "notes": ["The barrier is the least energy, above the lowest form of one isolated vacancy, at which the hops that were found join into an endless path. The energy to make the vacancy, its binding to other defects, and zero-point motion are left out.", "The potential's own values, the neighbours at the saddle and the size corrections come from structures that the learned potential PET-MAD relaxed and DFT didn't. The potential was trained on r²SCAN, and has no notion of charge.", "Each energy has its own size correction, for the strain between the defect and its periodic copies, which the potential finds in a cell of 320 atoms.", "Fixed settings of the search for hops, unless a run says otherwise: BFGS relaxes the defect's forms to 0.015 eV/Å or for 150 steps, whichever comes first. A band starts with 5 to 9 images between its ends, and has springs of 1 eV/Å² and the improved tangent. FIRE moves it to 0.3 eV/Å or for 25 steps, and then, with its top image climbing and looser limits for the others, to 0.04 eV/Å or for 80 steps. A band that passes a resting place is split there. A top image that hasn't settled is then moved on its own, by BFGS. A hop is given up if its ends relax to other places, if over 0.12 eV/Å is left on its top image, or if an atom jumps over 2.2 Å between images. In a larger cell BFGS relaxes each form and saddle to 0.01 eV/Å or for 110 steps, with a saddle kept from moving along its band. Any band still running 120 minutes into the search is stopped, and so is any relaxation at 180 minutes.", "Fixed settings of DFT's correction of a hop: it takes up to 10 quasi-Newton steps, which start from the potential's force constants and move no atom over 0.2 Å. They end once the next is predicted to change the energy by under 0.02 eV, or 0.06 after the last that is allowed, and that change is added. A saddle whose first forces reach 0.15 eV/Å (rms) is also tested by a step off it.", "The values leave out spin–orbit coupling.", "The remaining notes are on the crystal's structure and ground state.", "With spin–orbit coupling a gap in r²SCAN is usually too narrow, so it needn't be nearer the real one than the gap without."], "caution": "Some of these results are doubtful; see the notes after them.", "structure": {"cell": {"a": 4.817}, "sites": [["Ca", "3c", 0, 0.5, 0.5], ["Sn", "1a", 0, 0, 0], ["O", "1b", 0.5, 0.5, 0.5]], "relaxed_in": "r²SCAN", "starting_structure": "a measured one from the Crystallography Open Database"}, "values": {"barrier_eV": 0.83, "path_crosses_the_crystal": "in all three directions", "hops_calculated_in_DFT": [{"between": "two Ca sites", "length_Å": 3.41, "direction": "along ⟨110⟩", "saddle_above_the_lowest_form_eV": 0.83}], "neighbours_of_the_moving_ion": {"at_the_limiting_saddle": "1 O at 2.15 Å and 2 Sn at 3.02 Å", "nearest_other_atom_there": "Ca at 3.18 Å", "nearest_O_there_had_they_not_moved": "1.91 Å", "nearest_O_when_it_is_on_its_lattice_site": "2 at 2.41 Å"}, "size_correction_in_the_barrier_eV": 0.0, "by_the_learned_potential_alone": {"barrier_eV": 0.83, "energies_along_the_limiting_hop_without_size_correction_eV": [0.0, 0.21, 0.64, 0.83, 0.64, 0.21, 0.0], "limiting_hop_bows_by_Å": 0.2}}, "ground_state": {"method": "r²SCAN", "program": "dft", "energy_above_hull_meV_per_atom": 0, "magnetic_order": "none"}, "notes_on_the_results": {"notes": ["The supercell has 80 atoms and repeats every 13.6 Å, with the crystal's lattice held. The vacancy is made by removing Ca²⁺, against a uniform background charge, so no polaron goes with it. The crystal's gap is too narrow to tell whether the vacancy keeps that charge, or passes some of it to the bands.", "For the vacancy and the saddle, DFT's energy is that of a structure which the potential relaxed and DFT didn't, since DFT's forces on it were already small.", "On the potential's vacancy and saddle, r²SCAN found forces of 0.04 eV/Å (rms), so small that the energy to be gained by relaxing was only estimated.", "In the supercell the potential has 0.83 eV for the saddle that limits its own easiest path, and on the same structures, with no atom moved, a second potential, PET-OMat, has 0.81 eV.", "The search follows a limited number of forms and hops, and can miss a lower path. Of 3 candidate hops, 1 was followed to a saddle.", "The remaining notes are on the crystal's structure and ground state.", "In r²SCAN, a gap as narrow as this crystal's is often half the real one, or less."]}, "run_times": {"this_property": ["The learned potential PET-MAD, relaxations and nudged elastic bands for a vacancy's hops (79 atoms, at least 1 path, minima and saddles relaxed again with 319 atoms): 51 s on 16 vCPUs (Intel Xeon).", "The learned potential PET-MAD, finite-difference Hessian to precondition DFT's steps, 2 runs (79 atoms): 84 to 86 s each on 4 vCPUs (AMD EPYC).", "r²SCAN single point (79 atoms, 4 k-points, charged cell): 3.1 min on 4 vCPUs (Intel Xeon).", "r²SCAN single point (79 atoms, 4 k-points, charged cell): 31 s on 16 vCPUs (AMD EPYC).", "Together these used 46 vCPU-minutes."]}}